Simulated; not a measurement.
{"formula": "NaCoVSe3", "space_group": "P2_1/m", "property": "relaxed structure and formation energy", "method": {"name": "r²SCAN", "program": "dft", "known_error": "On magnetic metals in our tests, it missed measured formation enthalpies by 0.08 eV per atom and volumes by 2% on average. Its competing phases and elements may have used any of our builds. Put on one zero, their energies agreed within 0.13 meV per atom in nine of ten, but about one magnetic run in fifty ended in another state."}, "notes": ["The hull is built from a list of measured and predicted phases of these elements, in the same method. Most of those were relaxed by a learned potential and then loosely by DFT, which in a few left the potential's cell as it was.", "In our tests the cohesive energies of 22 transition metals missed by 0.4 eV per atom on average, and a compound carries its elements' errors in proportion.", "The states at the Fermi level are averaged over about 0.1 eV.", "A label such as Se1 counts that element's sites, in the structure's order.", "Our list of phases has no other structure of this formula, so none was compared.", "Without a U, r²SCAN can turn an insulating sulfide or selenide with moments into a metal, as r²SCAN did GaV₄S₈ in our tests, though most such metals had no gap in HSE06 either.", "r²SCAN can give a metal moments that are too large, or that the real one lacks, and can choose the wrong order."], "structure": {"cell": {"a": 7.782, "b": 3.595, "c": 9.317, "beta": 110.21}, "sites": [["Na", "2e", 0.2558, 0.25, 0.2287], ["Co", "2e", 0.4233, 0.25, 0.8985], ["V", "2e", 0.8107, 0.25, 0.3335], ["Se", "2e", 0.4084, 0.25, 0.6434], ["Se", "2e", 0.7506, 0.25, 0.0462], ["Se", "2e", 0.9422, 0.25, 0.6316]], "relaxed_in": "r²SCAN", "before_relaxation": {"source": "a calculated one from the Open Quantum Materials Database", "space_group": "P2_1/m", "cell": {"a": 7.625, "b": 3.534, "c": 9.364, "beta": 111.76}, "sites": [["Na", "2e", 0.2253, 0.25, 0.2134], ["Co", "2e", 0.4199, 0.25, 0.894], ["V", "2e", 0.7906, 0.25, 0.3263], ["Se", "2e", 0.4238, 0.25, 0.6465], ["Se", "2e", 0.7526, 0.25, 0.0544], ["Se", "2e", 0.9459, 0.25, 0.6238]]}}, "values": {"formation_energy_eV_per_atom": -0.845, "energy_above_hull_meV_per_atom": 24, "cohesive_energy_eV_per_atom": 3.85, "band_gap_eV": 0.0, "states_at_fermi_level_per_eV_per_atom": 0.27, "unenhanced_sommerfeld_coefficient_mJ_per_K2_per_mol_of_atoms": 0.64, "density_g_per_cm3": 5.02, "volume_Å3_per_atom": 20.38, "magnetic_order": "ferrimagnetic", "kind_of_order_is_decided_in_this_method": true, "net_moment_μB_per_formula_unit": 0.75, "dimensions_of_bonding": 3, "is_polar": false, "nearest_neighbours_Å": {"Co–Se": 2.34, "V–Se": 2.54, "Na–Se": 2.95}, "neighbours": {"Na": "8 Se (6 at 2.95 to 3.12 and 2 at 3.63 to 3.71 Å), 2 Co at 3.59 Å and 2 Na at 3.60 Å", "Co": "4 Se (1 at 2.34, 2 at 2.41 and 1 at 2.44 Å), 2 Co at 2.58 Å and 2 V at 2.92 Å [CoSe₄ tetrahedron, angles 96 to 116°]", "V": "6 Se at 2.54 to 2.61 Å and 2 Co at 2.92 Å [VSe₆ octahedron, angles 82 to 102°]", "Se1": "1 Co at 2.34 Å, 2 V at 2.54 Å and 3 Na (2 at 3.05 and 1 at 3.63 Å)", "Se2": "3 Co (2 at 2.41 and 1 at 2.44 Å), 1 V at 2.55 Å and 3 Na (2 at 3.12 and 1 at 3.71 Å)", "Se3": "3 V (2 at 2.57 and 1 at 2.61 Å) and 2 Na at 2.95 Å"}, "shortest_distances_of_other_pairs_Å": {"V–V": 3.6, "Na–V": 3.91}, "lowest_mixture_of_other_formulas": [{"formula": "NaVSe2", "space_group": "C2/m", "share_of_atoms": 0.667, "formation_energy_eV_per_atom": -1.151, "structure_is_by_analogy": true}, {"formula": "CoSe", "space_group": "F-43m", "share_of_atoms": 0.333, "formation_energy_eV_per_atom": -0.304, "structure_is_by_analogy": true}], "energy_above_that_mixture_meV_per_atom": 24}, "notes_on_the_results": {"notes": ["DFT reaches this structure both by itself and after a learned potential has taken the relaxation's first steps. No distortion of lower symmetry was looked for, except any that an order of spins or orbitals brings, so the crystal may be unstable against one.", "Through its 8 Se, Na shares faces with 2 Na and 1 V, edges with 4 Na, 3 Co and 3 V, and corners with 6 Co and 6 V. Through its 4 Se, Co shares edges with 3 Na, 2 Co and 2 V, and corners with 6 Na, 2 Co (Co–Se–Co 96°) and 1 V. Through its 6 Se, V shares a face with 1 Na, edges with 3 Na, 2 Co and 4 V, and corners with 6 Na and 1 Co.", "The formation energy is relative to bcc Na, ferromagnetic fcc Co (lower in r²SCAN than its usual form), bcc V and trigonal Se.", "It has no gap, as the valence and conduction bands overlap, by at least 0.50 eV."]}, "run_times": {"relaxation_and_ground_state": ["The learned potential PET-OMat, first guess at the structure, which DFT may not use (12 atoms): 7 s on 4 vCPUs (AMD EPYC).", "r²SCAN single point, 4 runs (12 atoms): from 31 s (192 k-points, light settings) to 43 s (48 k-points, spin-polarised) on 4 vCPUs (Intel Xeon), summing to 2.6 min.", "r²SCAN single point, 52 runs (spin-polarised): from 8 s (12 atoms, 192 k-points, light settings) to 1.9 min (24 atoms, 192 k-points) on 16 vCPUs, summing to 34 min.", "r²SCAN relaxation, 10 runs (spin-polarised): from 18 s (12 atoms, 60 k-points, 6 steps) to 2.2 min (24 atoms, 80 k-points, 8 steps) on 16 vCPUs, summing to 13 min.", "r²SCAN single point (12 atoms, 168 k-points, spin-polarised, light settings): 4.5 min on 16 vCPUs (Intel Xeon).", "r²SCAN single point with band energies, 3 runs (12 atoms, 384 k-points, spin-polarised): from 42 s (bands at 15 k-points) to 56 s (bands at 10 k-points) on 16 vCPUs (Intel Xeon), summing to 2.6 min.", "Together these used 15 vCPU-hours."]}}